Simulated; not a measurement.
{"material": "amorphous Zr₀.₉Sc₀.₁O₁.₉₅ on InAs", "family": "amorphous insulators on silicon, germanium and other cubic channels", "design": {"channel": "InAs", "host": "Zr", "guest": "Sc", "share": 0.1, "nitrogen": 0}, "what": "band alignment of amorphous Zr₀.₉Sc₀.₁O₁.₉₅ and InAs(001), as the mean of 10 stacks", "method": "A stack is periodic, with two abrupt interfaces on InAs(001), and has no native oxide, interlayer, hydrogen or fixed charge. Both of the channel's faces end in In. The insulator has just enough extra anions to take the electrons of the faces' cut bonds. The insulator was melted and quenched between the faces by the learned potential PET-MAD, with every mass set to 25 u, under restraints that keep the channel whole, its back bonds free of anions, the anions apart and the film unpolarised. Then r²SCAN relaxed it for up to about eight steps at one k-point, with the channel's inner planes held, and lined up the two sides by the potentials at their atoms. The insulator's edges are medians over 6 cells of the glass alone, which PET-MAD quenched and r²SCAN relaxed. They are from PBE0 with 1/ε∞ of exact exchange, in one snapshot of PET-MAD's zero-point and 300 K vibrations. The channel's edges are HSE06's at r²SCAN's lattice, with the valence edge raised as spin–orbit coupling raises r²SCAN's. The code is our DFT code, but for the channel's lattice and spin–orbit shift and the glass's ε∞, which are VASP's. The optical permittivity is from r²SCAN in VASP.", "check_against_measurements": {"summary": "This method failed its check, against internal photoemission from one group on 12 channels and photoemission from seven groups on silicon. Between channels, a change in the insulator's conduction edge over the channel's valence edge was 0.68 eV off (root mean square), where 0.5 was allowed and predicting no change gives 0.70. A change of insulator was 0.69 eV off for electrons, against 0.64, and 0.87 for holes, against 0.92. Without silica, both were about twice as far off as predicting no change. Against internal photoemission, the conduction edges of insulators other than silica lay 0.5 eV too low on silicon, on average, and 0.5 eV too high on germanium. Barriers for holes were 0.7 eV too high on average, and Al₂O₃'s and HfO₂'s on silicon 0.9 to 2.3 eV too high. Nine of the alloy channels weren't compared, SiGe among them. The channel's gap, which the barrier for electrons subtracts, is unchecked, as are the density, the permittivity and the bonds.", "properties": {}}, "caveats": ["The potential feels no long-range field, and it sets where the ions near the interface end up, and so the interface's dipole. Melting eight pairs again in r²SCAN moved their mean barriers by up to 0.7 eV, and the standard errors leave that out.", "A stack has a gap if r²SCAN gives it over 0.3 eV at its one k-point. The others are averaged in, and the mean is unsound if they are the majority.", "By our own rule, a cell is partly crystallised if its cations' strongest Bragg peak is over half a perfect crystal's. Glassy ones have 0.15 to 0.4 of it, and some lie between.", "The hybrid's gaps of these glasses can miss those of real films by about 2 eV either way. Silica's is 9.9 eV against a measured 8.9 (Afanas'ev and Stesmans, 2000)."], "percent_of_stacks_with_a_gap": 100.0, "channel_gap_ev": 0.236, "values": {"electron_barrier_ev": 2.881, "hole_barrier_ev": 2.504, "insulator_gap_ev": 5.621, "density_g_cm3": 5.049, "optical_permittivity": 4.449}, "standard_errors_of_sampling": {"electron_barrier_ev": 0.073, "hole_barrier_ev": 0.086, "insulator_gap_ev": 0.111, "density_g_cm3": 0.067, "optical_permittivity": 0.065}, "standard_deviation_between_stacks_ev": 0.176, "with_the_glass_edges_from": {"r2scan": {"electron_barrier_ev": 2.298, "hole_barrier_ev": 1.621}, "hse06": {"electron_barrier_ev": 2.671, "hole_barrier_ev": 2.327}, "dielectric_dependent_pbe0_at_rest": {"electron_barrier_ev": 2.943, "hole_barrier_ev": 2.59}}, "partly_crystallised_but_counted_with_the_rest": {"stacks": "0 of 10", "cells_of_the_glass": "0 of 6"}, "definitions": "The barrier for holes is the channel's valence edge less the insulator's, and that for electrons is the insulator's conduction edge less the channel's. By our own rule, the glass's valence edge passes over one filled level for every 20 anions, which in oxides usually puts it 0.2 to 0.7 eV under the highest, and with nitrogen can put it further. Its conduction edge passes over up to as many empty levels that are spread over fewer than ten atoms.", "run_times": ["r²SCAN and HSE06 on the channel's crystal in our DFT code (8 atoms): 52 s on 16 vCPUs (AMD EPYC).", "melt, quench and vibrations of the glass with PET-MAD, 6 runs (103 atoms): 1,187 to 2,094 s each on 4 vCPUs (AMD EPYC, Intel Xeon).", "r²SCAN relaxation of the glass in our DFT code, 6 runs (103 atoms): 127 to 1,680 s each on 16 vCPUs (AMD EPYC, Intel Xeon).", "levels of the glass in our DFT code, once with HSE06 and twice with dielectric-dependent PBE0, 6 runs (103 atoms): 206 to 635 s each on 16 vCPUs (AMD EPYC, Intel Xeon).", "melt and quench of the insulator on the channel with PET-MAD, 10 runs (262 atoms): 1,004 to 2,308 s each on 16 vCPUs (AMD EPYC).", "r²SCAN relaxation of the stack in our DFT code, 10 runs (262 atoms): 303 to 997 s each on 16 vCPUs (AMD EPYC, Intel Xeon)."]}